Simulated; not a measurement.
{"formula": "Bi2CuScSe5", "space_group": "Cmc2_1", "property": "orbital make-up of the electronic states", "method": {"name": "r²SCAN+rVV10, with Löwdin's projections of the states", "program": "our DFT code", "known_error": "In our tests on 61 crystals, our DFT code and VASP agreed within 0.05 eV on a centre and 1 point on a share nine times in ten, but another choice of orbitals often changes a share by 10 to 60% of itself, and typically moves a centre by 0.1 eV, or by 0.3 for an early metal's d and 0.7 for a metal's p."}, "notes": ["Our DFT code projects the states on free atoms' orbitals, made orthogonal by Löwdin's method, and our own script averages over energy, so counts and shares are approximate.", "A shell's centre is the mean energy of the middle 80% of its filled states, over all its element's atoms, and its marks are the means around their 10% and 90% points. Its count includes its share of the bonds, so a formally empty shell has one too.", "Energies are from the valence-band top, and states are counted down to −12 eV, or −17 for Bi 6s, Bi 6p, Sc 3d and Se 4p. A shell may have gaps between its marks, so its centre is a mean and needn't be a level. Weight in a distant band can pull a mark far out, and the centre too.", "The shares of the highest filled and the lowest empty state are means over any states that are degenerate with them. Those within 0.3 eV can differ, since a flatter band nearby can outweigh that state.", "The rest of the states lies in shells that aren't named, such as most elements' outer s, or in no orbital, as between the atoms. Most metals' empty p shells aren't projected on, so their neighbours' counts and shares take in part of that weight.", "The d shell of Sc is wide enough to take in part of the neighbours' states, so its weight in the filled states can be too high.", "These states are calculated without spin–orbit coupling, which would split Bi 6p and Se 4p, and could mix or swap the make-up of the band edges.", "The remaining notes are on the crystal's structure and ground state.", "The ground state's band edges weren't searched for again with spin–orbit coupling, so its gap with that may be too wide. The ground state's two gaps alone don't show whether spin–orbit coupling has inverted the bands.", "r²SCAN+rVV10 puts Cu's and Ag's filled d levels too high, so such a compound's gap is typically 0.6 to 1.1 eV too narrow, and can close.", "With spin–orbit coupling a gap in r²SCAN+rVV10 is usually too narrow, unless the bands are inverted, so it needn't be nearer the real one than the gap without."], "structure": {"cell": {"a": 3.994, "b": 18.183, "c": 12.387}, "sites": [["Bi", "4a", 0, 0.0962, 0], ["Bi", "4a", 0, 0.1402, 0.4013], ["Cu", "4a", 0, 0.4231, 0.1891], ["Sc", "4a", 0, 0.1968, 0.7358], ["Se", "4a", 0, 0.0503, 0.7875], ["Se", "4a", 0, 0.2909, 0.3893], ["Se", "4a", 0, 0.3062, 0.0926], ["Se", "4a", 0, 0.3501, 0.7444], ["Se", "4a", 0, 0.4922, 0.0246]], "relaxed_in": "r²SCAN+rVV10", "starting_structure": "a calculated one from the Alexandria database"}, "values": {"filled_shells": {"Bi 6s": {"electrons_per_atom": 1.9, "centre_eV": -10.95, "lower_mark_eV": -14.2, "upper_mark_eV": -5.4}, "Bi 6p": {"electrons_per_atom": 2.3, "centre_eV": null, "lower_mark_eV": null, "upper_mark_eV": -1.6}, "Cu 3d": {"electrons_per_atom": 9.7, "centre_eV": -2.09, "lower_mark_eV": -3.5, "upper_mark_eV": -0.8}, "Sc 3d": {"electrons_per_atom": 1.7, "centre_eV": null, "lower_mark_eV": null, "upper_mark_eV": -0.8}, "Se 4p": {"electrons_per_atom": 4.6, "centre_eV": -2.89, "lower_mark_eV": -5.0, "upper_mark_eV": -1.0}}, "shares_within_0.3_eV_of_the_valence_band_top_percent": {"Se 4p": 55, "Cu 3d": 33, "Sc 3d": 6, "Bi 6p": 3, "the rest": 3}, "shares_within_0.3_eV_of_the_conduction_band_bottom_percent": {"Bi 6p": 56, "Se 4p": 21, "Sc 3d": 7, "Cu 3d": 2, "Bi 6s": 1, "the rest": 14}, "shares_of_the_highest_filled_state_percent": {"Se 4p": 53, "Cu 3d": 36, "Sc 3d": 7, "Bi 6p": 2, "the rest": 2}, "shares_of_the_lowest_empty_state_percent": {"Bi 6p": 58, "Se 4p": 18, "Sc 3d": 5, "Cu 3d": 3, "Bi 6s": 2, "the rest": 15}}, "ground_state": {"method": "r²SCAN+rVV10", "program": "our DFT code", "energy_above_hull_meV_per_atom": 28, "magnetic_order": "none"}, "notes_on_the_results": {"notes": ["Part of Bi 6p lies far down, among the s bands, which pull its lower mark down to −10.9 eV, and can pull its centre too, which comes out at −4.23 eV, so neither is given as a value.", "Part of Sc 3d lies far down, among the s bands, which pull its lower mark down to −8.8 eV, and can pull its centre too, which comes out at −2.70 eV, so neither is given as a value."]}, "run_times": {"this_property": ["Our DFT code, r²SCAN+rVV10 single point with density of states (18 atoms, 192 k-points, 980-point k-mesh for the density of states): 4.2 min on 16 vCPUs (AMD EPYC)."]}}